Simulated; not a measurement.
{"film": "organosilicate glass (SiCOH) with one methyl group to three Si", "guest": "V", "charge": "+1", "method": "Plane-wave PAW DFT in our DFT code, at Γ, in fixed periodic cells with one added atom of the guest. Many starts were proposed by a learned potential, and r²SCAN found every structure here, with a cutoff of 330 eV, coarse grids and a held total spin. Energies are single points at those structures, with a free spin and the program's search for lower electronic states, in r²SCAN, r²SCAN+rVV10 and PBEsol at 570 eV, and in HSE06 and DD-PBE0 at 510 eV. (The cutoffs are smooth, and the program's warnings quote their upper ends, 10% higher.) Another method may prefer another site, spin or path than r²SCAN's. DD-PBE0 is PBE0 with 1/ε∞ of exact exchange, here 0.48. A full shell with a wide gap was tested for a magnetic state only in r²SCAN. There is no spin–orbit coupling, and no thermal or zero-point term. A cell's highest filled and lowest empty Kohn–Sham levels are given where they lie at the guest, shifted for its images, which can put them outside the gap.", "cells": "The film is modelled by 5 periodic cells, with no surface, which were chosen from 12 for a low energy and a wide gap. Each was built from chosen groups, with no dangling bond, by Wooten, Winer and Weaire's bond switching on our own rough springs, at a chosen 1.72 g/cm³, so its chemistry is assumed, and a deposited film has more defects. The learned potential PET-MAD-S 1.6 then relaxed each, with or without a brief anneal, and kept whichever of 60 or more local disturbances lowered it, and r²SCAN+rVV10 relaxed it to zero stress. This record uses 3 of them.", "check_against_measurements": "This film and charge haven't been checked. In the method's main check, which it missed, singly charged ions' barriers in SiO₂ and As₂Se₃ were about a quarter too low. Six looser comparisons were from 56% too low to 31% too high, and four disputed or doubtful measurements were missed by factors of 2 to 9.", "known_errors": "Cells' barriers scatter by a median 21% of their mean. A missed chain leaves a barrier too high, and a missed site too low. Searched twice as hard from another seed, 11 barriers under 2.8 eV moved by a mean of 7% (37% at worst). Higher ones are usually too high: 11 moved by a mean of 12% (39% at worst), mostly downwards. The RPA, at r²SCAN's structures, differed from 113 full shells' barriers by a mean of 4%, and VASP's r²SCAN from 14 barriers by 1%. In cells four times as large, 9 barriers at charge +1 moved by a mean of 1.4%, and 3 other saddles weren't found again. Real films have rarer and deeper traps, and other defects, than a few small cells do.", "film_alone": {"atoms_in_a_cell": {"Si": 30, "C": 10, "O": 55, "H": 30}, "density_g_per_cm3": 1.79, "r²SCAN_permittivity_at_Γ_as_a_median_of_three_cells": {"static": 3.27, "optical": 2.07}, "gap_at_Γ_eV": {"r²SCAN": 6.36, "r²SCAN+rVV10": 6.22, "PBEsol": 5.68, "HSE06": 7.25, "DD-PBE0": 10.12}}, "definitions": "A cell's barrier is the highest top on the lowest chain of hops found that takes the guest from its lowest site to a site at least 10 Å away, and counts from the lowest site. The search, in r²SCAN, pulled the guest from the low sites in many directions, ran elastic bands between some of them, converged the saddles that mattered, and relaxed to both sides of each. The other methods were run only at the first site and r²SCAN's one or two highest tops, so they can miss their own highest. It's that atom's own barrier, with no field and no other defect. The charge is the whole cell's, and the barrier has no correction for its images. The film's strain energy is that of its atoms as they stand, with the guest taken away, over the untouched film. Its lasting change compares the last site with the first, each emptied and relaxed. Two of the film's atoms count as bonded up to 0.33 Å over their covalent radii's sum, unless both are Si, Ge, B or P and they share two or more N, O or C neighbours. A bond is listed as broken or made only if their distance also changes by over 0.5 Å, and a metal's contacts with metals, Si or Ge aren't listed.", "this_charge's_mean_energy_over_the_stablest_at_mid-gap_eV": {"r²SCAN": 0.0, "HSE06": 0.02}, "mean_barrier_eV": {"r²SCAN": 0.92, "r²SCAN+rVV10": 0.94, "PBEsol": 1.01, "HSE06": 0.89, "DD-PBE0": 0.89}, "methods_spread_percent_of_r²SCAN's": 13, "methods_agree_on_the_cells'_order": true, "rates": {"about": "log₁₀ of the rate a second of such a move, from each method's mean barrier, with an assumed prefactor of 10¹³ a second, no field, and the film and the charge unchanged. An error of 0.2 eV is 1.5 powers of ten at 400 °C.", "100 °C": {"r²SCAN": 0.6, "r²SCAN+rVV10": 0.3, "PBEsol": -0.6, "HSE06": 1.0, "DD-PBE0": 1.0, "r²SCAN's_slowest_and_fastest_cells": [-0.6, 2.3]}, "400 °C": {"r²SCAN": 6.1, "r²SCAN+rVV10": 6.0, "PBEsol": 5.4, "HSE06": 6.3, "DD-PBE0": 6.3, "r²SCAN's_slowest_and_fastest_cells": [5.4, 7.1]}}, "by_cell": {"cell 1": {"search": "296 pulls and 19 bands met 120 sites and 26 converged saddles, in 8,977 force calls, of which the last 3,880 gained little or nothing.", "barrier_eV": {"r²SCAN": 0.79, "r²SCAN+rVV10": 0.81, "PBEsol": 0.95, "HSE06": 0.77, "DD-PBE0": 0.78}, "r²SCAN": {"lowest_site": {"film's_bonds_changed": "none", "neighbours_Å": "O 2.15, O 2.16, O 2.23, O 2.31", "guest's_Bader_charge_e": 0.93, "cell's_moment_μB": 4.0, "guest's_Hirshfeld_moment_μB": 3.47, "highest_filled_level": {"over_the_film's_valence_edge_eV": 3.14, "share_on_the_guest": 0.87}, "film's_strain_energy_eV": 0.8, "atoms_within_3.6_Å_of_the_guest_xyz": "O 0.66 0.05 2.05; O -0.69 -0.18 -2.04; O -1.62 1.46 -0.45; O 1.47 -1.71 0.46; Si 0.97 -1.59 2.04; Si -1.44 1.30 -2.09; H 0.39 2.87 0.60; O 0.33 -2.61 -1.70; Si -0.82 -1.78 -2.49; Si 1.74 -2.55 -0.92; Si 0.93 1.58 2.69; O -2.25 1.22 2.02; H -1.29 -2.52 1.72; C 1.19 2.79 1.33; Si -2.52 2.14 0.73; H 2.13 2.56 0.82; H 0.63 2.59 -2.39"}, "highest_top": {"distance_from_the_lowest_site_Å": 3.3, "film's_bonds_changed_since_then": "none", "neighbours_Å": "H 2.10, O 2.46, O 2.50, O 2.75, O 2.79", "guest's_Bader_charge_e": 0.96, "cell's_moment_μB": 4.0, "guest's_Hirshfeld_moment_μB": 3.61, "highest_filled_level": {"over_the_film's_valence_edge_eV": 2.92, "share_on_the_guest": 0.82}, "lowest_empty_level": {"over_the_film's_valence_edge_eV": 4.29, "share_on_the_guest": 0.77}, "film's_strain_energy_eV": 0.8, "atoms_within_3.6_Å_of_the_guest_xyz": "H -0.51 1.75 1.04; O -1.39 -1.19 1.64; O 1.45 1.25 -1.61; C -1.54 1.55 1.42; H -2.24 1.44 0.59; O 1.18 -1.23 -2.17; O 1.67 -2.23 0.14; O 2.46 -0.28 1.67; Si -1.60 0.14 2.63; H -2.18 0.74 -2.12; Si 2.18 0.03 -2.46; Si 1.35 -2.66 -1.40; Si 2.36 -1.90 1.58"}, "hops": [{"top_eV": 0.76, "neighbours_at_the_top_Å": "H 2.04, O 2.16, O 2.31, O 2.70", "next_site_eV": 0.65, "neighbours_there_Å": "H 2.08, O 2.21, O 2.26", "guest_moves_Å": 3.0, "film's_largest_move_Å": 1.6, "lesser_sites_passed": 2}, {"top_eV": 0.79, "neighbours_at_the_top_Å": "H 2.10, O 2.46, O 2.50, O 2.75, O 2.79", "next_site_eV": 0.57, "neighbours_there_Å": "H 2.15, O 2.19, H 2.24, O 2.25", "guest_moves_Å": 1.2, "film's_largest_move_Å": 1.0}, {"top_eV": 0.72, "top_is": "the highest point of a pull or a band, as no saddle converged", "neighbours_at_the_top_Å": "H 2.02, O 2.16, H 2.20, O 2.53, O 2.66", "next_site_eV": 0.38, "neighbours_there_Å": "H 2.05, O 2.19, O 2.23, H 2.29", "guest_moves_Å": 2.3, "film's_largest_move_Å": 1.2, "lesser_sites_passed": 1}, {"top_eV": 0.73, "neighbours_at_the_top_Å": "O 2.22, H 2.27, H 2.32, O 2.58", "next_site_eV": 0.08, "neighbours_there_Å": "O 2.25, O 2.26, O 2.36, O 2.62", "guest_moves_Å": 4.8, "film's_largest_move_Å": 0.5, "lesser_sites_passed": 2}, {"top_eV": 0.29, "neighbours_at_the_top_Å": "O 2.19, O 2.32, O 2.33, O 2.55", "next_site_eV": 0.2, "neighbours_there_Å": "O 2.15, O 2.21, O 2.32, O 2.57", "guest_moves_Å": 1.1, "film's_largest_move_Å": 0.5}, {"top_eV": 0.66, "neighbours_at_the_top_Å": "O 2.18, O 2.29, O 2.46", "next_site_eV": 0.33, "neighbours_there_Å": "O 2.15, O 2.16, O 2.31, O 2.46", "guest_moves_Å": 1.5, "film's_largest_move_Å": 0.5}], "film's_bonds_changed_at_the_end": "none", "lasting_change_in_the_film_eV": 0.0}}, "cell 2": {"search": "364 pulls and 4 bands met 138 sites and 37 converged saddles, in 10,930 force calls, of which the last 3,991 gained little or nothing.", "barrier_eV": {"r²SCAN": 0.96, "r²SCAN+rVV10": 0.98, "PBEsol": 1.06, "HSE06": 0.91, "DD-PBE0": 0.93}, "r²SCAN": {"lowest_site": {"film's_bonds_changed": "none", "neighbours_Å": "O 2.21, O 2.23, O 2.27, O 2.37, O 2.65", "guest's_Bader_charge_e": 0.96, "cell's_moment_μB": 4.0, "guest's_Hirshfeld_moment_μB": 3.46, "highest_filled_level": {"over_the_film's_valence_edge_eV": 3.52, "share_on_the_guest": 0.84}, "film's_strain_energy_eV": 0.7, "atoms_within_3.6_Å_of_the_guest_xyz": "O -1.69 -1.23 0.74; O 1.65 0.31 -1.46; O 0.19 0.98 2.03; O -1.30 -0.94 -1.75; O 1.27 -2.12 -0.96; Si -2.53 -1.25 -0.69; Si 2.51 -1.12 -1.28; Si -1.06 -2.29 1.88; Si -0.10 2.62 1.96; Si 1.26 1.27 -2.75; O -1.33 2.90 0.99; O 0.16 -3.12 1.21; O -0.47 -1.35 3.07; Si 0.28 0.03 3.40; O -0.07 0.65 -3.42; Si -0.91 -0.73 -3.34; H 3.38 -0.68 0.99"}, "highest_top": {"distance_from_the_lowest_site_Å": 9.7, "film's_bonds_changed_since_then": "none", "neighbours_Å": "O 2.27, O 2.33, O 2.62, O 2.68", "guest's_Bader_charge_e": 0.95, "cell's_moment_μB": 4.0, "guest's_Hirshfeld_moment_μB": 3.59, "highest_filled_level": {"over_the_film's_valence_edge_eV": 2.66, "share_on_the_guest": 0.8}, "lowest_empty_level": {"over_the_film's_valence_edge_eV": 3.79, "share_on_the_guest": 0.82}, "film's_strain_energy_eV": 0.79, "atoms_within_3.6_Å_of_the_guest_xyz": "O 2.06 -0.90 -0.25; O -2.24 0.61 0.22; O 2.00 1.12 1.26; O 0.65 -1.05 -2.38; O -0.99 2.40 -1.21; Si 1.67 -1.97 -1.47; Si 2.99 0.38 0.16; Si -2.10 2.24 -0.05; H -0.05 -3.12 -0.13; H -1.97 -2.26 1.44; Si -3.32 -0.25 1.22; O 3.12 1.37 -1.11; C 0.81 -3.41 -0.73; O -1.62 2.91 1.32"}, "hops": [{"top_eV": 0.47, "neighbours_at_the_top_Å": "O 2.19, O 2.22, O 2.32", "next_site_eV": 0.16, "neighbours_there_Å": "O 2.20, O 2.23, O 2.40, O 2.58", "guest_moves_Å": 1.1, "film's_largest_move_Å": 1.6, "lesser_sites_passed": 2}, {"top_eV": 0.53, "neighbours_at_the_top_Å": "O 2.15, O 2.18, O 2.55, O 2.57", "next_site_eV": 0.01, "neighbours_there_Å": "O 2.15, O 2.17, O 2.20", "guest_moves_Å": 2.0, "film's_largest_move_Å": 0.8}, {"top_eV": 0.87, "neighbours_at_the_top_Å": "O 2.18, O 2.24, O 2.75", "next_site_eV": 0.31, "neighbours_there_Å": "O 2.15, O 2.22, O 2.26, O 2.34", "guest_moves_Å": 4.1, "film's_largest_move_Å": 0.5, "lesser_sites_passed": 2}, {"top_eV": 0.61, "neighbours_at_the_top_Å": "O 2.20, O 2.20, O 2.32, O 2.72", "next_site_eV": 0.19, "neighbours_there_Å": "O 2.21, O 2.23, O 2.26, O 2.51, O 2.68", "guest_moves_Å": 2.3, "film's_largest_move_Å": 0.5, "lesser_sites_passed": 2}, {"top_eV": 0.66, "neighbours_at_the_top_Å": "O 2.18, O 2.23, O 2.38", "next_site_eV": 0.32, "neighbours_there_Å": "O 2.15, O 2.16, O 2.25", "guest_moves_Å": 2.5, "film's_largest_move_Å": 0.5, "lesser_sites_passed": 4}, {"top_eV": 0.96, "neighbours_at_the_top_Å": "O 2.27, O 2.33, O 2.62, O 2.68", "next_site_eV": 0.78, "neighbours_there_Å": "O 2.22, O 2.24, O 2.45, O 2.69", "guest_moves_Å": 4.3, "film's_largest_move_Å": 0.8, "lesser_sites_passed": 4}], "film's_bonds_changed_at_the_end": "none", "lasting_change_in_the_film_eV": 0.0}}, "cell 3": {"search": "242 pulls and 17 bands met 122 sites and 36 converged saddles, in 9,645 force calls, of which the last 4,280 gained little or nothing.", "barrier_eV": {"r²SCAN": 1.01, "r²SCAN+rVV10": 1.04, "PBEsol": 1.02, "HSE06": 1.0, "DD-PBE0": 0.95}, "r²SCAN": {"lowest_site": {"film's_bonds_changed": "none", "neighbours_Å": "O 2.23, O 2.28, O 2.30, O 2.38", "guest's_Bader_charge_e": 0.94, "cell's_moment_μB": 4.0, "guest's_Hirshfeld_moment_μB": 3.59, "highest_filled_level": {"over_the_film's_valence_edge_eV": 3.05, "share_on_the_guest": 0.81}, "lowest_empty_level": {"over_the_film's_valence_edge_eV": 5.16, "share_on_the_guest": 0.49}, "film's_strain_energy_eV": 0.65, "atoms_within_3.6_Å_of_the_guest_xyz": "O -1.32 -1.60 0.81; O 1.29 1.44 -1.22; O -1.23 1.45 -1.29; O 1.03 -1.28 1.72; H 0.10 0.97 2.72; Si 0.05 2.47 -1.58; Si -0.22 -2.35 1.79; H -1.93 -1.38 -2.50; Si -2.97 -1.55 1.19; Si 2.77 1.22 -1.89; Si -2.35 1.02 -2.49; O -3.55 -0.31 0.35"}, "highest_top": {"distance_from_the_lowest_site_Å": 5.8, "film's_bonds_changed_since_then": "none", "neighbours_Å": "H 2.11, O 2.12, H 2.25, O 2.51, O 2.62", "guest's_Bader_charge_e": 0.94, "cell's_moment_μB": 4.0, "guest's_Hirshfeld_moment_μB": 3.53, "highest_filled_level": {"over_the_film's_valence_edge_eV": 2.76, "share_on_the_guest": 0.83}, "lowest_empty_level": {"over_the_film's_valence_edge_eV": 4.2, "share_on_the_guest": 0.79}, "film's_strain_energy_eV": 0.69, "atoms_within_3.6_Å_of_the_guest_xyz": "H -1.75 1.10 0.45; O 1.87 -1.01 -0.05; H -1.92 -0.66 0.97; C -1.99 0.40 1.28; O 0.26 -1.70 -1.82; H -1.36 0.59 2.14; O 1.96 1.17 1.30; Si 1.31 -2.39 -0.76; Si 2.92 0.20 0.41; H -2.28 0.69 -1.87; H -2.90 -0.85 -1.22; O 0.46 -3.23 0.29; H 2.65 1.80 -1.35"}, "hops": [{"top_eV": 0.8, "neighbours_at_the_top_Å": "O 2.18, H 2.27, H 2.27, O 2.67, O 2.74", "next_site_eV": 0.64, "neighbours_there_Å": "O 2.15, O 2.19", "guest_moves_Å": 2.4, "film's_largest_move_Å": 0.5, "lesser_sites_passed": 1}, {"top_eV": 1.01, "neighbours_at_the_top_Å": "O 2.15, O 2.15, H 2.32, O 2.74", "next_site_eV": 0.61, "neighbours_there_Å": "H 2.05, O 2.17, O 2.20, O 2.27, H 2.32", "guest_moves_Å": 3.1, "film's_largest_move_Å": 0.6, "lesser_sites_passed": 2}, {"top_eV": 0.87, "neighbours_at_the_top_Å": "H 2.03, H 2.05, O 2.10, H 2.21, H 2.22", "next_site_eV": 0.44, "neighbours_there_Å": "H 2.09, H 2.14, H 2.17, O 2.17, H 2.18, O 2.27", "guest_moves_Å": 2.1, "film's_largest_move_Å": 0.5, "lesser_sites_passed": 1}, {"top_eV": 1.01, "neighbours_at_the_top_Å": "H 2.11, O 2.12, H 2.25, O 2.51, O 2.62", "next_site_eV": 0.51, "neighbours_there_Å": "H 2.20, O 2.23, O 2.23, O 2.30, H 2.35", "guest_moves_Å": 2.6, "film's_largest_move_Å": 1.3, "lesser_sites_passed": 1}, {"top_eV": 0.77, "neighbours_at_the_top_Å": "H 2.09, O 2.19, O 2.22, H 2.24", "next_site_eV": 0.63, "neighbours_there_Å": "H 2.08, O 2.18, O 2.19, H 2.21", "guest_moves_Å": 1.8, "film's_largest_move_Å": 1.3, "lesser_sites_passed": 1}, {"top_eV": 0.9, "neighbours_at_the_top_Å": "H 2.06, O 2.30, O 2.37, O 2.66", "next_site_eV": 0.2, "neighbours_there_Å": "O 2.16, O 2.16, O 2.17, O 2.17", "guest_moves_Å": 3.8, "film's_largest_move_Å": 0.6, "lesser_sites_passed": 3}], "film's_bonds_changed_at_the_end": "none", "lasting_change_in_the_film_eV": 0.0}}}, "run_times": ["further relaxations at one charge, in r²SCAN at the searches' cutoff, in our DFT code, 3 runs (126 atoms): 125 to 186 s each on one H100.", "a stretch of the search for hops, in r²SCAN at the searches' cutoff, in our DFT code, 3 runs (126 atoms): 2,646 to 3,071 s each on one H100.", "single points in r²SCAN, with the search for lower states, in our DFT code, 9 runs (125 to 126 atoms): 161 to 984 s each on 8 vCPUs (AMD EPYC 9755).", "single points in r²SCAN, then r²SCAN+rVV10, then PBEsol, with the search for lower states, in our DFT code, 9 runs (126 atoms): 283 to 472 s each on 8 vCPUs (AMD EPYC 9755).", "single points in HSE06, then DD-PBE0, with the search for lower states, in our DFT code, 9 runs (126 atoms): 33 to 58 s each on one H100.", "relaxations of the film with the guest taken out, in r²SCAN at the searches' cutoff, in our DFT code, 3 runs (125 atoms): 231 to 274 s each on 4 vCPUs (AMD EPYC 9755).", "bands that could complete a lower chain, in r²SCAN at the searches' cutoff, in our DFT code (126 atoms): 151 s on one H100."]}